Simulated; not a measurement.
{"material": "amorphous SiO₂/largely crystalline HfO₂ with an oxide layer of 75% Ac and 25% Pm", "family": "dipole layers between amorphous silica and largely crystalline hafnia", "design": {"dopant": "Ac", "codopant": "Pm", "share": 25}, "added_cations_1e14_per_cm2": {"Ac": 5.44, "Pm": 1.81}, "method": "Learned potentials made this structure. NEP89 quenched the two films, and PET-MAD relaxed them, and then, with every mass set to 25 u, melted the middle of the stack at 5000 K, held it at 3200 K for 4.5 ps, cooled it to 1400 K in 9 ps and then to 100 K, and relaxed it. r²SCAN in our DFT code at 500 eV (PAW, Γ point, dipole correction) then relaxed it for up to 12 steps, towards 0.12 eV/Å. Atoms tagged 0 stayed where the potentials put them, and those tagged 2 moved as one body. The undoped stacks' and crystalline oxides' values were calculated beforehand in our DFT code, with the same PAW files. A threshold shift is the vacuum step of a blank, which is the same stack with a layer of HfO₂, less this stack's. The learned potential is poor for open 4f shells, so it melted La in place of Pm, and only the DFT relaxation tells the two apart. There Pm is trivalent, with its 4f electrons held in the core, so their levels are left out of the gap.", "check_against_measurements": "This method missed its check: for six elements, differences between mean shifts were 0.32 V off, where 0.25 was allowed and predicting no change gives 0.44. That supports a large change's direction, and not its size. The other quantities are unchecked. No measured shift was compared for Ac. No measured shift was compared for Pm.", "limits": "There is no silicon channel, gate metal or fixed charge, and the layer was put at the interface by hand. The potentials have no explicit long-range electrostatics. PET-MAD's energies favour large dipoles more than r²SCAN's do, so it probably exaggerates differences between layers. The slab's free faces can set its gap. The melt's height is fixed by an assumed volume for each oxide, which the added thickness mostly repeats.", "note": "This is one small glass. Its step scatters from glass to glass by 0.6 to 1.2 V, depending on the layer, so only the mean of many is a prediction. A state's shares are as our DFT code divides it among the atoms, and another division would give other shares.", "caution": "Some of these results are doubtful; see the notes after them.", "zero_of_the_shifts": "The blank only adds HfO₂ to HfO₂, which should shift nothing, yet its vacuum step lies 0.26 ± 0.05 V from that of the stack with no layer, for an unknown cause. So the zero of these shifts is unsure by about that much, and those from the blank were mostly more negative than the measured ones.", "threshold_shift_of_all_cells_V": {"mean": -0.536, "standard_error": 0.059, "cells": 127, "mean_from_the_stack_with_no_layer": -0.267}, "r2SCAN": {"vacuum_step_hafnia_less_silica_eV": -1.22, "slab_gap_eV": 4.387, "highest_filled_state_shares": {"Si": 0.0, "O": 0.95, "Hf": 0.04, "Ac": 0.0, "Pm": 0.0}, "lowest_empty_state_shares": {"Si": 0.0, "O": 0.41, "Hf": 0.58, "Ac": 0.01, "Pm": 0.0}, "threshold_shift_V": -0.406, "largest_force_left_eV_per_angstrom": 0.086, "dopants": {"Ac": {"effective_coordination_number": 5.76, "oxygen_bond_angstrom": 2.547, "share_of_its_oxygens_on_Si": 0.34, "share_of_its_oxygens_on_Hf": 0.66}, "Pm": {"effective_coordination_number": 4.99, "oxygen_bond_angstrom": 2.326, "share_of_its_oxygens_on_Si": 0.6, "share_of_its_oxygens_on_Hf": 0.4}}, "Si_O_Si_bridges": 40, "oxygens_on_one_Si": 16, "O_O_bonds": 0}, "structure_from_the_learned_potentials": {"cell_angstrom": [10.5, 10.5, 30.0], "elements": "Si Si O O Si O O Si O Si Si Si O O O O Si Si O O O O Si O O O O O Si O Si O O O O O Si O Si O Si O O O O O O O O O Si O Si Si Si Si O Si O O O O O Si Si O O O O O O Si O O O O O O Hf O O O O O Hf O O Hf O Hf O O Hf O O O Hf Hf O Hf Hf O O Hf O O O O Hf Hf O Hf Hf Hf O O O O Hf O O O O O O O Hf O Hf Hf O O Hf O O O O Hf Hf Hf O Hf O O Ac Pm O O O Ac Ac O Ac O Ac Pm O O O O O O Ac O", "tags": "10011110111001011101001010100101101010011100011111101000111000010011101011221221211222222111112112122221121222212121111222111111212221212121112211111111111111111111", "positions_angstrom": [[8.845, 4.583, 15.935], [10.06, 7.42, 6.389], [2.42, 7.739, 7.527], [3.625, 8.036, 9.833], [9.408, 0.466, 14.168], [0.635, 3.541, 9.482], [8.643, 3.475, 10.332], [6.4, 3.985, 6.935], [6.013, 0.122, 11.004], [9.993, 3.166, 18.297], [9.752, 0.56, 11.132], [7.18, 6.887, 6.082], [9.618, 8.591, 7.441], [2.511, 0.95, 10.568], [2.889, 2.609, 8.451], [0.345, 10.13, 10.326], [10.203, 3.456, 10.778], [7.856, 4.722, 9.655], [6.654, 5.325, 5.993], [10.286, 7.346, 12.088], [2.307, 5.9, 5.732], [6.117, 7.909, 5.352], [5.072, 4.962, 11.172], [0.992, 3.598, 6.925], [6.5, 4.886, 10.498], [8.722, 7.001, 5.523], [1.346, 9.305, 13.328], [6.251, 1.048, 8.499], [8.091, 9.01, 7.805], [4.785, 6.521, 11.657], [3.432, 8.661, 8.377], [5.276, 1.325, 20.608], [0.264, 1.354, 14.402], [0.709, 1.144, 8.373], [8.792, 6.002, 10.128], [4.889, 4.062, 7.505], [9.381, 6.026, 11.708], [2.571, 5.163, 8.206], [4.986, 8.916, 5.977], [2.381, 7.193, 12.039], [1.643, 0.277, 9.419], [4.961, 0.774, 13.278], [0.806, 8.001, 5.485], [0.138, 6.085, 7.15], [6.625, 2.439, 6.354], [0.859, 3.625, 17.504], [8.398, 0.946, 10.333], [10.44, 4.734, 11.748], [10.473, 2.012, 11.493], [8.198, 5.88, 12.772], [3.753, 7.749, 11.381], [2.778, 10.134, 8.37], [1.104, 7.758, 12.95], [1.266, 2.675, 8.26], [3.678, 4.028, 8.571], [6.469, 0.862, 6.874], [6.585, 9.093, 13.219], [5.547, 9.998, 12.45], [9.347, 10.488, 12.596], [7.447, 4.266, 8.134], [7.717, 10.283, 6.818], [4.834, 8.659, 7.583], [3.55, 8.438, 5.29], [7.026, 0.289, 9.762], [1.484, 5.181, 6.98], [7.299, 7.582, 7.568], [4.037, 4.386, 10.096], [7.611, 9.357, 9.293], [7.632, 9.208, 18.943], [5.354, 0.035, 5.949], [4.174, 9.101, 12.156], [2.321, 7.546, 5.912], [2.442, 7.818, 20.873], [2.762, 4.456, 16.052], [3.684, 4.246, 24.659], [6.129, 7.74, 24.706], [10.002, 8.346, 17.926], [6.449, 5.988, 22.894], [7.566, 0.74, 23.174], [5.389, 4.015, 20.239], [3.728, 5.985, 22.698], [2.399, 1.068, 20.97], [1.129, 5.946, 19.556], [8.983, 9.488, 22.697], [7.566, 4.239, 23.18], [8.937, 7.74, 24.655], [3.683, 0.741, 24.649], [2.317, 7.737, 23.176], [6.124, 0.736, 24.699], [1.238, 2.874, 15.407], [5.063, 10.244, 17.79], [8.802, 3.79, 17.386], [8.825, 9.298, 20.6], [4.969, 6.985, 20.426], [8.93, 0.742, 24.651], [3.591, 5.29, 18.638], [8.174, 7.453, 17.707], [10.231, 5.988, 24.283], [1.889, 7.335, 17.463], [2.318, 4.239, 23.18], [4.982, 9.486, 24.278], [6.448, 2.49, 22.892], [1.203, 9.489, 22.896], [9.838, 5.541, 20.694], [7.206, 8.432, 16.321], [6.128, 4.235, 24.71], [10.073, 3.674, 19.812], [8.976, 2.493, 22.698], [4.98, 5.986, 24.286], [2.314, 0.74, 23.178], [3.727, 2.496, 22.7], [1.938, 5.393, 17.652], [7.569, 7.738, 23.18], [3.776, 2.632, 20.583], [1.198, 5.987, 22.889], [3.11, 2.127, 18.675], [7.79, 4.346, 21.067], [7.38, 4.288, 15.296], [1.309, 0.873, 19.306], [8.935, 4.246, 24.656], [3.73, 9.486, 22.694], [1.197, 2.488, 22.889], [7.778, 0.598, 21.022], [7.405, 7.76, 21.096], [2.548, 4.194, 21.094], [8.597, 6.082, 19.337], [3.96, 1.18, 17.118], [0.152, 10.0, 20.12], [10.23, 9.487, 24.285], [3.25, 6.015, 20.54], [0.879, 7.736, 24.706], [0.873, 0.74, 24.707], [4.979, 2.488, 24.285], [10.136, 4.06, 15.128], [0.878, 4.236, 24.706], [2.068, 9.86, 18.369], [3.686, 7.739, 24.648], [1.023, 8.141, 19.321], [10.228, 2.489, 24.283], [6.666, 5.924, 20.235], [10.138, 1.54, 18.239], [6.978, 2.433, 20.398], [6.453, 9.487, 22.886], [8.976, 5.99, 22.697], [2.465, 0.927, 12.816], [7.037, 7.14, 14.334], [9.435, 9.754, 15.235], [8.85, 6.192, 16.212], [6.449, 6.31, 18.265], [6.422, 2.705, 13.744], [5.243, 9.421, 20.227], [7.058, 2.142, 18.543], [7.46, 0.296, 16.98], [2.358, 1.061, 15.952], [5.396, 4.594, 16.987], [3.155, 5.383, 13.886], [1.306, 6.986, 14.37], [5.272, 2.212, 16.059], [10.106, 7.627, 20.727], [5.057, 5.92, 15.031], [8.094, 1.319, 14.591], [4.893, 4.125, 12.527], [1.069, 9.06, 15.954], [2.282, 3.179, 13.793]]}, "structure_after_r2SCAN": {"cell_angstrom": [10.5, 10.5, 30.0], "elements": "Si Si O O Si O O Si O Si Si Si O O O O Si Si O O O O Si O O O O O Si O Si O O O O O Si O Si O Si O O O O O O O O O Si O Si Si Si Si O Si O O O O O Si Si O O O O O O Si O O O O O O Hf O O O O O Hf O O Hf O Hf O O Hf O O O Hf Hf O Hf Hf O O Hf O O O O Hf Hf O Hf Hf Hf O O O O Hf O O O O O O O Hf O Hf Hf O O Hf O O O O Hf Hf Hf O Hf O O Ac Pm O O O Ac Ac O Ac O Ac Pm O O O O O O Ac O", "tags": "10011110111001011101001010100101101010011100011111101000111000010011101011221221211222222111112112122221121222212121111222111111212221212121112211111111111111111111", "positions_angstrom": [[8.798, 4.4, 15.828], [10.06, 7.42, 6.389], [2.42, 7.739, 7.527], [3.573, 7.979, 9.81], [9.391, 0.298, 14.114], [0.726, 3.534, 9.525], [8.735, 3.331, 10.174], [6.4, 3.985, 6.935], [6.01, 0.064, 11.022], [9.972, 2.973, 18.184], [9.754, 0.459, 11.101], [7.18, 6.887, 6.082], [9.618, 8.591, 7.441], [2.505, 0.938, 10.551], [2.889, 2.609, 8.451], [0.349, 10.06, 10.265], [10.235, 3.355, 10.769], [7.859, 4.588, 9.682], [6.654, 5.325, 5.993], [10.379, 7.195, 11.997], [2.307, 5.9, 5.732], [6.117, 7.909, 5.352], [5.099, 4.874, 11.185], [0.992, 3.598, 6.925], [6.547, 4.501, 10.626], [8.722, 7.001, 5.523], [1.393, 9.089, 13.28], [6.251, 1.048, 8.499], [8.091, 9.01, 7.805], [4.966, 6.483, 11.487], [3.432, 8.661, 8.377], [5.281, 1.086, 20.542], [0.248, 1.177, 14.36], [0.709, 1.144, 8.373], [8.719, 5.896, 10.174], [4.889, 4.062, 7.505], [9.367, 5.932, 11.732], [2.571, 5.163, 8.206], [4.986, 8.916, 5.977], [2.508, 6.956, 12.044], [1.64, 0.264, 9.414], [4.974, 0.591, 13.314], [0.806, 8.001, 5.485], [0.138, 6.085, 7.15], [6.625, 2.439, 6.354], [0.828, 3.48, 17.394], [8.388, 0.877, 10.334], [10.362, 4.596, 11.788], [10.472, 1.904, 11.472], [8.206, 5.872, 12.812], [3.815, 7.615, 11.336], [2.778, 10.134, 8.37], [1.183, 7.543, 12.903], [1.266, 2.675, 8.26], [3.678, 4.028, 8.571], [6.469, 0.862, 6.874], [6.572, 8.873, 13.157], [5.551, 9.842, 12.449], [9.379, 10.328, 12.537], [7.447, 4.266, 8.134], [7.717, 10.283, 6.818], [4.834, 8.659, 7.583], [3.55, 8.438, 5.29], [7.001, 0.252, 9.771], [1.484, 5.181, 6.98], [7.299, 7.582, 7.568], [4.057, 4.386, 10.075], [7.578, 9.324, 9.281], [7.609, 8.97, 18.873], [5.354, 0.035, 5.949], [4.17, 8.985, 12.106], [2.321, 7.546, 5.912], [2.45, 7.588, 20.807], [2.783, 4.292, 15.997], [3.701, 3.994, 24.595], [6.146, 7.488, 24.643], [9.992, 8.082, 17.869], [6.466, 5.736, 22.831], [7.583, 0.488, 23.11], [5.402, 3.764, 20.178], [3.745, 5.733, 22.634], [2.407, 0.825, 20.911], [1.122, 5.726, 19.488], [9.0, 9.236, 22.634], [7.583, 3.987, 23.117], [8.954, 7.488, 24.591], [3.7, 0.489, 24.586], [2.334, 7.485, 23.112], [6.141, 0.483, 24.636], [1.2, 2.715, 15.338], [5.02, 10.049, 17.733], [8.78, 3.615, 17.286], [8.796, 9.056, 20.518], [4.968, 6.71, 20.39], [8.948, 0.49, 24.587], [3.58, 5.066, 18.582], [8.133, 7.244, 17.634], [10.248, 5.736, 24.22], [1.921, 7.159, 17.434], [2.334, 3.987, 23.117], [4.999, 9.234, 24.214], [6.465, 2.238, 22.828], [1.22, 9.236, 22.832], [9.843, 5.329, 20.605], [7.153, 8.216, 16.253], [6.145, 3.983, 24.646], [10.061, 3.458, 19.709], [8.993, 2.241, 22.634], [4.997, 5.734, 24.222], [2.331, 0.488, 23.115], [3.744, 2.244, 22.636], [1.937, 5.218, 17.589], [7.586, 7.486, 23.116], [3.786, 2.386, 20.504], [1.215, 5.735, 22.825], [3.072, 1.932, 18.612], [7.807, 4.108, 21.016], [7.333, 4.094, 15.198], [1.269, 0.67, 19.26], [8.952, 3.994, 24.592], [3.747, 9.234, 22.63], [1.214, 2.236, 22.825], [7.783, 0.352, 20.98], [7.405, 7.503, 21.04], [2.559, 3.948, 21.043], [8.597, 5.86, 19.266], [3.912, 0.975, 17.055], [0.111, 9.791, 20.042], [10.247, 9.235, 24.221], [3.236, 5.775, 20.47], [0.896, 7.484, 24.642], [0.89, 0.488, 24.644], [4.996, 2.236, 24.221], [10.091, 3.883, 15.022], [0.895, 3.984, 24.642], [2.042, 9.679, 18.311], [3.704, 7.487, 24.585], [1.01, 7.944, 19.247], [10.245, 2.237, 24.219], [6.657, 5.666, 20.164], [10.17, 1.354, 18.107], [6.994, 2.188, 20.346], [6.47, 9.235, 22.823], [8.994, 5.738, 22.634], [2.462, 0.774, 12.823], [6.952, 6.978, 14.335], [9.402, 9.58, 15.172], [8.762, 6.008, 16.1], [6.435, 6.101, 18.214], [6.418, 2.565, 13.593], [5.19, 9.167, 20.134], [7.145, 1.924, 18.512], [7.389, 0.111, 16.839], [2.363, 0.878, 15.826], [5.378, 4.4, 16.885], [3.131, 5.202, 13.903], [1.354, 6.746, 14.309], [5.265, 1.982, 16.05], [10.108, 7.406, 20.67], [5.035, 5.833, 14.946], [8.07, 1.157, 14.491], [4.778, 4.104, 12.548], [1.062, 8.886, 15.887], [2.228, 3.076, 13.738]]}, "notes_on_the_results": {"known_limit": "Where our DFT code holds a lanthanide's 4f shell in the core, it uses pslibrary's PAW files with an added f projector. That projector was set by agreement with VASP, so a repeat in VASP isn't wholly independent. "}, "run_times": ["melt and quench of 2 cells with the learned potential PET-MAD, 64 runs (164 atoms): 2,032 to 6,404 s each on 4 vCPUs (AMD EPYC, Intel Xeon).", "r²SCAN relaxation in our DFT code, 127 runs (164 atoms): 385 to 2,608 s each on 16 vCPUs (AMD EPYC, Intel Xeon).", "HSE06 single point in our DFT code, 4 runs (164 atoms): 927 to 1,540 s each on 16 vCPUs (AMD EPYC)."]}